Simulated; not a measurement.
{"formula": "Ag3Au8Zn2", "space_group": "Cmmm", "property": "plasma frequency and Fermi velocity", "method": {"name": "r²SCAN", "program": "The DFT code and BoltzTraP2 26.3.1", "known_error": "In our tests on 28 metals, its plasma frequencies missed the measured ones by 13% in the median and were mostly too high, most of all in the magnets Fe and FeSn, at 1.7 and 2.6 times the measured."}, "notes": ["BoltzTraP2 interpolated the bands from 13912 irreducible k-points. The sums over the Fermi surface are at 300 K, without spin–orbit coupling. The plasma frequency is Drude's, unscreened. All electrons are taken to have one mean free path λ, which isn't calculated. Correlations that make electrons heavier are left out."], "structure": {"cell": {"a": 7.73, "b": 15.689, "c": 3.993}, "sites": [["Ag", "2a", 0, 0, 0], ["Ag", "4h", 0.2856, 0, 0.5], ["Au", "4j", 0, 0.1327, 0.5], ["Au", "4j", 0, 0.3534, 0.5], ["Au", "8p", 0.2444, 0.3653, 0], ["Zn", "4i", 0, 0.2453, 0]], "relaxed_in": "r²SCAN", "starting_structure": "a calculated one from the Alexandria database"}, "values": {"plasma_frequency_eV": 6.3, "rms_fermi_velocity_1e5_m_per_s": 11.2, "resistivity_times_mean_free_path_1e-16_ohm_m2": 14.6, "lowest_plasma_frequency_eV": 5.52, "highest_plasma_frequency_eV": 6.94, "resistivity_times_mean_free_path_along_best_axis_1e-16_ohm_m2": 12.7, "resistivity_times_mean_free_path_along_worst_axis_1e-16_ohm_m2": 17.6}, "ground_state": {"method": "r²SCAN", "program": "dft", "energy_above_hull_meV_per_atom": 51, "magnetic_order": "none"}, "notes_on_the_results": {"notes": ["The plasma frequency is 6.94 eV along c, 6.36 along a and 5.52 along b, with a root mean square of 6.30. On their own k-mesh, these sums have 0.23 states per eV and atom at the Fermi level.", "The resistivity times λ is 12.7 × 10⁻¹⁶ Ω m² along c, 14.5 along a and 17.6 along b, with a harmonic mean of 14.6.", "The remaining notes are on the crystal's structure and ground state.", "The crystal's relaxation began in space group P2/m with 13 atoms in the primitive cell, and ended within 0.03 Å of the higher symmetry of space group Cmmm."]}, "run_times": {"this_property": ["r²SCAN single point with band energies, 38 runs (13 atoms, 192 k-points): from 18 s (bands at 320 k-points) to 70 s (bands at 696 k-points) on 16 vCPUs, summing to 24 min.", "BoltzTraP2, band interpolation and Boltzmann transport, 4 runs (13 atoms): from 14 s (6 bands, 259 irreducible k-points) to 25 s (6 bands, 1,764 irreducible k-points) on 4 vCPUs (Intel Xeon), summing to 71 s.", "BoltzTraP2, band interpolation and Boltzmann transport, 2 runs (13 atoms): 48 s (6 bands, 4,776 irreducible k-points) and 10 min (7 bands, 13,912 irreducible k-points) on 32 vCPUs.", "Together these used 12 vCPU-hours."]}}